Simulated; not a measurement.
{"formula": "SrBiBS4", "space_group": "P2_1/m", "property": "spin–orbit splittings at the band edges", "method": {"name": "r²SCAN with spin–orbit coupling", "program": "dft", "known_error": "In our tests on 11 semiconductors with no atom heavier than tellurium, r²SCAN's split-off energies were typically 5% under the measured ones (in Carrier and Wei, arXiv:cond-mat/0403409), while its gaps are usually too narrow, and its spin splittings have had only one test against measurement (Sakano et al., arXiv:1205.3005)."}, "notes": ["The bands, and so the gap, were made self-consistent with spin–orbit coupling, with no atom moved.", "The crystal has an inversion, which with time reversal keeps every level twofold, so no band's spins are split.", "Coordinates of k are in the reciprocal axes of the conventional cell.", "The remaining notes are on the crystal's structure and ground state.", "Without spin–orbit coupling, the gap in r²SCAN of a compound of Pb, Bi or Po can be far wider than the real one, as it is in PbTe and Bi₂Te₃.", "With spin–orbit coupling a gap in r²SCAN is usually too narrow, so it needn't be nearer the real one than the gap without."], "values": {"r²SCAN_gap_without_the_coupling_eV": 1.97, "r²SCAN_gap_with_the_coupling_eV": 1.58, "valence_top_at": "zone-boundary point k = (0.5, 0, −0.5)", "conduction_bottom_at": "near k = (0.42, 0.38, 0.04)", "valence_spin_splitting_meV": 0, "valence_spin_splitting_coefficient_α_eV_Å": 0, "conduction_spin_splitting_meV": 0, "conduction_spin_splitting_coefficient_α_eV_Å": 0}, "structure": {"cell": {"a": 6.342, "b": 6.348, "c": 8.016, "beta": 107.9}, "sites": [["Sr", "2e", 0.2142, 0.25, 0.4311], ["Bi", "2e", 0.2631, 0.25, 0.9578], ["B", "2e", 0.7151, 0.25, 0.8028], ["S", "2e", 0.89, 0.25, 0.0527], ["S", "2e", 0.9069, 0.25, 0.6513], ["S", "4f", 0.4772, 0.5106, 0.2465]], "relaxed_in": "r²SCAN", "starting_structure": "a calculated one from the Alexandria database"}, "ground_state": {"method": "r²SCAN", "program": "dft", "energy_above_hull_meV_per_atom": 40, "magnetic_order": "none"}, "notes_on_the_results": {"notes": ["Without the coupling, neither edge is a threefold level that lies clear of the other bands, so no split-off energy is given."]}, "run_times": {"this_property": ["r²SCAN+SOC single point with band energies (14 atoms, 30 k-points, with a search for the band edges over many further k-points): 14 s on 16 vCPUs (AMD EPYC)."]}}